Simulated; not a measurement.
{"formula": "Bi2OS2", "space_group": "P4/nmm", "property": "point defect", "of": {"defect": "O on S's site", "site": ["S", "2c", 0.25, 0.25, 0.8129]}, "method": {"name": "HSE06 supercell at one k-point, with the atoms held where r²SCAN+rVV10 left them after a search in PBEsol, and corrected for its size", "program": "VASP 6.6.1, with our DFT code for the band gap and the permittivities, and pydefect 0.10.1 for the correction", "known_error": "This sort of defect wasn't checked systematically, but donors' levels deeper than 0.1 eV were 0.3 eV from measured ones on average, and anion vacancies' 0.5 eV."}, "notes": ["Charges from +2 to −2 were calculated, in a supercell of 80 atoms whose images lie 11.2 Å apart. There, at one mean-value k-point, away from Γ, VASP relaxed 14 defect structures with PBEsol, and then, with r²SCAN+rVV10, the best at each charge that the defect held. A relaxation stops, often at its first step in the second functional, once it is predicted to gain under 4 meV more in the first or 8 meV in the second, and that gain is counted. One that runs out of steps may have up to 50 meV left. The size correction (after Kumagai and Oba) uses a static permittivity of 27 to over 200 by axis. Of two sites it is on the one that is lowest at a charge of 0, by 0.08 eV in PBEsol. Its other charges were started only there, and on another site its levels may differ.", "An electron that might trap itself beside it wasn't sought. Only the nearest neighbours are listed, so longer bonds may be left out.", "The remaining notes are on the crystal's structure and ground state.", "The ground state's two gaps alone don't show whether spin–orbit coupling has inverted the bands.", "Without spin–orbit coupling, the gap in r²SCAN+rVV10 of a compound of Pb, Bi or Po can be far wider than the real one, as it is in PbTe and Bi₂Te₃.", "With spin–orbit coupling a gap in r²SCAN+rVV10 is usually too narrow, unless the bands are inverted, so it needn't be nearer the real one than the gap without."], "values": {"host_band_gap_eV": 1.28, "stable_charges": [0], "transition_levels": []}, "structure": {"origin_choice": 2, "cell": {"a": 3.948, "c": 13.913}, "sites": [["Bi", "2c", 0.25, 0.25, 0.0898], ["Bi", "2c", 0.25, 0.25, 0.6331], ["O", "2a", 0.75, 0.25, 0], ["S", "2c", 0.25, 0.25, 0.3924], ["S", "2c", 0.25, 0.25, 0.8129]], "relaxed_in": "r²SCAN+rVV10", "starting_structure": "a calculated one from the Materials Project"}, "ground_state": {"method": "r²SCAN+rVV10", "program": "our DFT code", "energy_above_hull_meV_per_atom": 0, "magnetic_order": "none"}, "notes_on_the_results": {"notes": ["VASP then ran HSE06 on one of the defect's structures and on the perfect cell, with the atoms held. Those are the states that were stable in r²SCAN or might become so, and the hybrid hasn't tested any other charge. The valence-band top is the perfect cell's highest level, moved by r²SCAN's step from its k-point to the true top, and the gap of 1.3 eV is HSE06's by our DFT code. These values leave out spin–orbit coupling, which narrows the ground state's gap by 0.59 eV.", "The defect is neutral at every Fermi level, with no level found in the gap. No positive state was found to be stable in the gap. No negative state was found to be stable in the gap.", "Counting from the valence-band top, the study from r²SCAN+rVV10's energies, in the same gap, has no level in the gap.", "At a charge of 0, it has 1 Bi at 2.05 Å, where S had 1 Bi at 2.50 Å."]}, "run_times": {"this_property": ["Our DFT code, r²SCAN single point, 2 runs (10 atoms): 5 s (50 k-points) and 6 s (196 k-points) on 4 vCPUs.", "Our DFT code, r²SCAN single point with band energies, 7 runs (10 atoms): from 5 s (50 k-points, bands at 7 k-points) to 9 s (50 k-points, bands at 10 k-points) on 4 vCPUs, summing to 52 s.", "Our DFT code, HSE06 single point with band energies (10 atoms, 98 k-points, bands at 2 k-points): 31 s on 16 vCPUs (AMD EPYC).", "Our DFT code, r²SCAN DFPT Γ-point phonons, permittivity and Born charges with their ground state (10 atoms, 128 k-points, 672-point k-mesh for the field's response in a reduced basis): 4.5 min on 16 vCPUs (AMD EPYC).", "Our DFT code, r²SCAN DFPT Γ-point phonons with their ground state (10 atoms, 400 k-points): 4.0 min on 16 vCPUs (AMD EPYC).", "pydefect, finite-size charge corrections, 12 runs: 2 to 5 s each on 4 vCPUs, summing to 42 s.", "Its runs, timed or not, include those on the perfect crystal, and the semilocal search for the defect's structures."]}}